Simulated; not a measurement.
{"material": "amorphous Hf₉₁Sc₉ oxynitride with 7% N", "family": "amorphous high-κ oxides", "design": {"base": "Hf", "second": "Sc", "second_percent": 9, "third": null, "third_percent": 0, "fourth": null, "fourth_percent": 0, "nitrogen": 7}, "nominal_atomic_percent": {"Hf": 31.5, "N": 4.58, "O": 60.81, "Sc": 3.12}, "method": "One cell of this glass, which learned potentials quenched from the melt and DFT then relaxed. One cell's values scatter about the glass's. Springs kept the hot anions from pairing. So fast a quench leaves more disorder than a real glass has, and the composition may really crystallise or unmix. VASP then calculated the cells in r²SCAN+rVV10 at one k-point, without spin. A cell counts as relaxed if no force is over 0.15 eV/Å. A learned potential proposes how the ions follow a strain or a field, and directions in which it slides are pinned. That can leave one cell's modulus a fifth too high. The moduli are Voigt's averages, an upper bound. Neighbours are counted within 1.32 times the cation's usual distance to its three nearest anions, and their means are over the cations. The mean bond length averages each kind of bond's median. The formation energy is from the elements' crystals and molecules, whose runs had their own cutoff and k-meshes, with no correction. The electrons' responses are plain r²SCAN's. The spectrum is of independent electrons on a finer mesh, with the empty bands raised by HSE06's shift. Tauc's line is fitted where α is 30,000 to 200,000 per cm, and no gap is given where it ends well below the cells' lowest transitions. The index is at 633 nm, from ε∞ in a finite field, with that spectrum's dispersion.", "check_against_measurements": {"summary": "Against measurements on dense films and bulk glasses of oxides and oxynitrides, this method's mean error, and its root-mean-square error in a change, were: density 1% low and 5% (45 cases); Young's modulus 18% low and 21% (29 cases); index 1% high and 3% (34 cases); dielectric constant κ 3% low and 37% (76 cases); Tauc gap 13% low and 23% (31 cases, and 1 with no value). Over amorphous materials of all sorts, they were 1% high and 2% for 50 bond lengths, and 1% high and 13% for 53 coordination numbers. No formation energy or thermal conductivity was compared.", "properties": {"density": {"bar": "met", "least_change_taken_as_resolved": "12%"}, "Young's modulus": {"bar": "missed, with an error in a change of 21% (23% among films), against a bar of 11% and 64% for predicting no change", "least_change_taken_as_resolved": "26%"}, "refractive index": {"bar": "missed, with an error in a change of 4.1% among films, against a bar of 3.5% and 19% for predicting no change", "least_change_taken_as_resolved": "7%"}, "dielectric constant κ": {"bar": "missed, with an error in a change of 37% (45% among films), against a bar of 15% and 90% for predicting no change", "least_change_taken_as_resolved": "57%"}, "Tauc gap": {"bar": "missed, with an error in a change of 23%, against a bar of 9% and 39% for predicting no change", "least_change_taken_as_resolved": "26%"}, "mean bond length": {"bar": "missed, with an error in a change of 2.7% among films, against a bar of 2% and 22% for predicting no change", "least_change_taken_as_resolved": "4%"}, "mean coordination number": {"bar": "missed, with an error in a change of 13% (15% among films), against a bar of 10% and 69% for predicting no change", "least_change_taken_as_resolved": "17%"}}}, "atoms_in_the_cell": {"Hf": 32, "N": 5, "O": 61, "Sc": 3}, "density_g_per_cm3": 9.233, "youngs_modulus_gpa": 150.779, "mean_coordination": 6.257, "mean_bond_length_angstrom": 2.106, "formation_energy_ev_per_atom": -3.557, "static_dielectric_constant": 19.971, "refractive_index": 2.159, "tauc_gap_ev": 4.647, "bulk_modulus_gpa": 108.222, "shear_modulus_gpa": 59.465, "electronic_dielectric_constant": 4.501, "hse06_gap_between_levels_at_gamma_ev": 4.639, "failures": [], "structure_from_the_learned_potential": {"cubic_cell_side_angstrom": 10.767, "positions_angstrom": {"Hf": [[1.917, 9.319, 4.636], [6.801, 8.58, 0.3], [7.382, 0.192, 2.463], [2.668, 2.675, 2.839], [2.875, 5.963, 5.539], [5.074, 9.702, 5.788], [8.244, 9.11, 4.946], [5.214, 7.474, 3.098], [0.712, 5.428, 3.102], [9.082, 0.447, 10.058], [10.386, 7.022, 6.038], [2.555, 9.076, 7.775], [3.011, 4.4, 10.68], [8.739, 7.924, 8.538], [3.424, 1.779, 6.445], [8.658, 3.25, 8.662], [0.562, 5.279, 8.844], [4.268, 10.183, 1.577], [5.487, 2.871, 1.023], [10.568, 3.154, 0.628], [0.453, 3.743, 5.844], [8.38, 3.617, 3.421], [5.241, 3.703, 4.495], [5.509, 0.493, 8.923], [5.138, 7.655, 8.396], [2.062, 7.92, 0.408], [6.962, 5.572, 0.263], [1.237, 0.115, 1.305], [5.439, 3.997, 8.35], [6.798, 6.318, 5.85], [10.31, 10.44, 7.045], [1.415, 1.642, 8.806]], "N": [[0.276, 1.201, 10.677], [2.033, 4.292, 4.38], [1.57, 2.375, 6.87], [8.164, 10.094, 0.778], [9.213, 8.733, 6.645]], "O": [[5.33, 10.08, 10.572], [8.477, 6.376, 6.844], [10.097, 4.139, 7.548], [8.282, 7.158, 10.534], [3.082, 7.964, 9.322], [3.474, 1.321, 8.504], [4.548, 9.61, 7.943], [9.761, 7.819, 4.223], [6.6, 10.415, 4.621], [5.624, 6.972, 10.175], [8.749, 2.441, 10.559], [0.632, 0.055, 5.286], [0.391, 9.104, 0.561], [1.249, 10.458, 8.288], [10.567, 7.022, 8.369], [9.016, 10.037, 3.324], [1.064, 8.579, 6.396], [6.215, 8.234, 6.542], [1.77, 7.12, 4.413], [3.542, 4.448, 8.78], [9.874, 4.367, 2.258], [0.765, 7.02, 1.907], [1.636, 4.215, 1.649], [10.264, 5.353, 4.781], [3.404, 2.549, 0.804], [9.988, 1.468, 8.191], [5.452, 0.807, 6.731], [6.531, 6.878, 1.753], [3.832, 2.097, 4.475], [7.135, 3.993, 1.653], [4.738, 5.935, 4.551], [8.859, 0.377, 5.716], [7.104, 4.817, 4.538], [5.62, 1.048, 1.869], [9.753, 2.78, 4.79], [4.048, 8.967, 4.14], [3.092, 10.414, 6.017], [1.315, 5.558, 6.81], [1.785, 6.029, 10.364], [4.572, 3.565, 6.457], [6.75, 2.393, 4.316], [5.997, 9.253, 2.222], [3.564, 7.56, 6.689], [6.901, 7.658, 4.274], [9.642, 9.627, 8.963], [7.163, 3.095, 7.261], [6.887, 8.736, 8.946], [4.505, 3.779, 2.669], [2.92, 0.546, 2.546], [7.22, 4.599, 9.286], [5.649, 5.869, 7.47], [0.713, 1.845, 2.548], [9.863, 4.599, 10.061], [2.724, 10.009, 0.284], [7.477, 0.782, 8.742], [1.323, 3.458, 9.831], [0.82, 9.706, 2.983], [5.026, 4.691, 0.171], [8.643, 1.766, 2.593], [5.585, 2.376, 9.772], [3.673, 8.014, 1.698]], "Sc": [[7.233, 1.475, 6.046], [10.134, 8.505, 2.227], [10.172, 0.949, 3.964]]}}, "structure_relaxed_by_dft": {"cubic_cell_side_angstrom": 10.742, "positions_angstrom": {"Hf": [[1.907, 9.3, 4.602], [6.786, 8.571, 0.316], [7.339, 0.204, 2.522], [2.661, 2.681, 2.831], [2.869, 5.933, 5.548], [5.048, 9.654, 5.761], [8.219, 9.052, 4.944], [5.2, 7.427, 3.075], [0.719, 5.446, 3.106], [9.082, 0.427, 10.065], [10.373, 7.0, 6.026], [2.545, 9.064, 7.744], [3.001, 4.392, 10.664], [8.707, 7.917, 8.507], [3.435, 1.765, 6.427], [8.632, 3.2, 8.648], [0.541, 5.265, 8.841], [4.26, 10.15, 1.596], [5.485, 2.865, 1.004], [10.53, 3.144, 0.651], [0.437, 3.729, 5.85], [8.372, 3.62, 3.423], [5.221, 3.698, 4.469], [5.532, 0.463, 8.891], [5.122, 7.654, 8.385], [2.039, 7.899, 0.409], [7.012, 5.557, 0.248], [1.24, 0.118, 1.31], [5.415, 3.98, 8.353], [6.751, 6.285, 5.85], [10.298, 10.431, 7.033], [1.442, 1.659, 8.806]], "N": [[0.28, 1.207, 10.657], [2.032, 4.287, 4.388], [1.583, 2.378, 6.87], [8.169, 10.049, 0.826], [9.223, 8.717, 6.626]], "O": [[5.31, 10.053, 10.557], [8.448, 6.382, 6.81], [10.062, 4.132, 7.54], [8.29, 7.163, 10.51], [3.089, 7.938, 9.282], [3.497, 1.318, 8.483], [4.531, 9.598, 7.911], [9.718, 7.779, 4.198], [6.576, 10.381, 4.585], [5.663, 6.937, 10.129], [8.726, 2.42, 10.56], [0.641, 0.071, 5.271], [0.369, 9.113, 0.546], [1.258, 10.45, 8.284], [10.533, 7.011, 8.355], [8.987, 10.01, 3.333], [1.062, 8.575, 6.373], [6.231, 8.225, 6.537], [1.755, 7.092, 4.409], [3.485, 4.393, 8.743], [9.86, 4.372, 2.264], [0.746, 7.04, 1.894], [1.658, 4.243, 1.667], [10.224, 5.329, 4.769], [3.392, 2.532, 0.791], [9.982, 1.487, 8.192], [5.458, 0.782, 6.704], [6.521, 6.849, 1.733], [3.823, 2.102, 4.456], [7.126, 3.982, 1.653], [4.731, 5.905, 4.55], [8.833, 0.36, 5.703], [7.091, 4.784, 4.551], [5.597, 1.042, 1.855], [9.717, 2.755, 4.8], [4.033, 8.962, 4.079], [3.082, 10.395, 5.987], [1.294, 5.56, 6.804], [1.786, 6.025, 10.338], [4.578, 3.551, 6.439], [6.726, 2.373, 4.263], [5.987, 9.217, 2.223], [3.586, 7.599, 6.611], [6.862, 7.615, 4.266], [9.616, 9.61, 8.928], [7.133, 3.078, 7.239], [6.858, 8.768, 8.936], [4.488, 3.792, 2.635], [2.907, 0.544, 2.567], [7.207, 4.586, 9.243], [5.599, 5.859, 7.471], [0.704, 1.867, 2.519], [9.807, 4.598, 10.059], [2.722, 9.966, 0.303], [7.5, 0.811, 8.731], [1.293, 3.463, 9.846], [0.785, 9.695, 2.976], [5.035, 4.66, 0.102], [8.63, 1.763, 2.599], [5.594, 2.34, 9.746], [3.667, 7.939, 1.667]], "Sc": [[7.222, 1.479, 6.005], [10.045, 8.509, 2.178], [10.143, 0.933, 3.95]]}}, "run_times": ["melt and quench on the learned potential PET-MAD-S 1.6 (with VASP's single points, to correct its pressure), 6 runs (99 to 101 atoms): 5,706 to 10,586 s each on 4 vCPUs (AMD EPYC).", "r²SCAN+rVV10 relaxation in VASP, 6 runs (99 to 101 atoms): 314 to 1,493 s each on 16 vCPUs (AMD EPYC, Intel Xeon).", "r²SCAN response to a field in VASP, 4 runs (101 atoms): 1,482 to 2,258 s each on 16 vCPUs (AMD EPYC).", "r²SCAN+rVV10 force constants in VASP, 4 runs (101 atoms): 708 to 1,389 s each on 16 vCPUs (AMD EPYC, Intel Xeon).", "r²SCAN+rVV10 elastic constants in VASP, 6 runs (99 to 101 atoms): 970 to 2,225 s each on 16 vCPUs (AMD EPYC, Intel Xeon).", "HSE06 levels in VASP, 4 runs (101 atoms): 230 to 355 s each on 16 vCPUs (AMD EPYC).", "r²SCAN optical spectrum in VASP, 4 runs (101 atoms): 518 to 1,467 s each on 16 vCPUs (AMD EPYC, Intel Xeon)."]}